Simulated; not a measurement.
{"formula": "BiSF", "space_group": "P6_3/mmc", "property": "refractive index and optical absorption", "method": {"name": "r²SCAN with spin–orbit coupling, by independent particles, with the shift that would give HSE06's gap without the coupling, and without excitons, local fields or phonons", "program": "dft", "known_error": "In our tests it missed 15 measured gaps of compounds of Tl, Pb or Bi by 0.4 eV on average, mostly too low, and eight refractive indices were 4% too high."}, "notes": ["Each transition is smeared by 0.1 eV, which limits how well an onset is placed.", "The remaining notes are on the crystal's structure and ground state.", "Without spin–orbit coupling, the gap in r²SCAN of a compound of Pb, Bi or Po can be far wider than the real one, as it is in PbTe and Bi₂Te₃.", "With spin–orbit coupling a gap in r²SCAN is usually too narrow, so it needn't be nearer the real one than the gap without."], "caution": "Some of these results are doubtful; see the notes after them.", "structure": {"cell": {"a": 4.189, "c": 17.133}, "sites": [["Bi", "2a", 0, 0, 0], ["Bi", "2c", "1/3", "2/3", 0.25], ["S", "4f", "1/3", "2/3", 0.0865], ["F", "2b", 0, 0, 0.25], ["F", "2d", "1/3", "2/3", 0.75]], "relaxed_in": "r²SCAN", "starting_structure": "a calculated one, made by putting other elements into a structure from the Materials Project or the Crystallography Open Database and relaxing it with the learned potential PET-OMat"}, "values": {"refractive_index_at_long_wavelengths": 3.04, "electronic_permittivity": 9.22, "refractive_index_at_589_nm": 3.93, "refractive_index_at_589_nm_by_polarisation": {"across c": 3.52, "along c": 4.65}, "birefringence_at_long_wavelengths": 0.547, "birefringence_at_589_nm": 1.136, "abbe_number": null, "onset_of_direct_absorption_at_1_per_μm_eV": 1.96, "onset_above_band_gap_eV": 0.55, "onset_of_direct_absorption_at_10_per_μm_eV": 2.36, "direct_absorption_at_589_nm_per_μm": 2.8, "efficiency_of_an_ideal_solar_cell_0.5_μm_thick_by_direct_absorption_percent": 15.4}, "ground_state": {"method": "r²SCAN", "program": "dft", "energy_above_hull_meV_per_atom": 37, "magnetic_order": "none"}, "notes_on_the_results": {"notes": ["Every transition is moved up by 0.36 eV, which without the coupling would make the least direct gap 2.46 eV, as in HSE06. The coupling narrows r²SCAN's least direct gap by 0.53 eV, to 1.57 eV, which the shift makes 1.93 eV. It narrows r²SCAN's band gap by 0.50 eV, and the same change turns the 1.92 eV in HSE06 into 1.42 eV.", "Some polarisation reaches 1 per μm at 1.94 eV, and at 2.09 eV all of them do, a spread of 0.16 eV. By axis, it is first reached at 1.94 eV across c and 2.09 eV along c.", "Up to 9 eV, the mean ε₂, smoothed by 0.1 eV, has peaks of 17 at 2.6 eV and 10 at 4.5 eV.", "Light of 589 nm lies above the direct gap, so the index there is the real part of a complex one, which we haven't tested and which can change fast with the wavelength. The mean index rises by 1.1161 from 656 to 486 nm, for an Abbe number of 2.6, which doesn't count, since the crystal absorbs at or near those wavelengths.", "Sunlight (AM1.5G) offers 32.2 mA/cm² above the band gap of 1.42 eV, of which a film 500 nm thick on a mirror, with no reflection at its front, absorbs 15.2 by direct transitions. With only the radiative loss of a perfect absorber with that gap, a film's efficiency would be 15.4%. With so indirect a gap a real film also absorbs with a phonon's help, as silicon does, and could be far more efficient.", "Without the coupling, by the same functional and shift, absorption would reach 1 per μm at 2.84 eV, which is 0.92 eV above its band gap of 1.92 eV; the spread between polarisations would be 0.09 eV; the index at 589 nm would be 3.20; a film's efficiency would be 5.2%."]}, "run_times": {"this_property": ["r²SCAN single point (12 atoms, 72 k-points): 7 s on 4 vCPUs (AMD EPYC).", "HSE06 single point with band energies (12 atoms, 72 k-points, bands at 2 k-points): 31 s on 16 vCPUs (AMD EPYC).", "r²SCAN+SOC single point with band energies (12 atoms, 72 k-points, with a search for the band edges over many further k-points): 14 s on 16 vCPUs (AMD EPYC).", "r²SCAN+SOC single point with independent-particle optics (12 atoms, 98 k-points, 12,250-point k-mesh for the optics, 212 bands): 13 min on 16 vCPUs (AMD EPYC).", "r²SCAN single point with independent-particle optics (12 atoms, 98 k-points, 12,250-point k-mesh for the optics, 106 bands): 92 s on 16 vCPUs (AMD EPYC).", "r²SCAN single point with independent-particle optics (12 atoms, 98 k-points, 106 bands, k·p interpolation between the k-points): 42 s on 4 vCPUs (AMD EPYC).", "Together these used 4.1 vCPU-hours."]}}